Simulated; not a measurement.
{"formula": "HfVF6", "space_group": "C2/m", "property": "magnetocrystalline anisotropy and orbital moments", "method": {"name": "r²SCAN with spin–orbit coupling, in the projected form, by second variation", "program": "dft", "known_error": "On insulators with first-row d³ or high-spin d⁵ ions in our tests, it missed the measured anisotropy by up to 0.35 meV per magnetic atom. On eight of those in the DFT code, second variation missed by up to 0.13 meV, which was half of that crystal's measured value, and gave the wrong sign for one with a tiny anisotropy. r²SCAN has no unique form for spins that can tilt. On 60 random magnets with small cells, in the DFT code but with older PAW data and coarser k-meshes, the spin–orbit part in its multicollinear form, which we trust less, differed from the projected form's by a median of 21%, and had the other sign for 6. In the projected form, second variation came within 10% of self-consistent runs for 56 of the 58 of those that had both."}, "notes": ["These values belong to the calculated collinear order, which may well not be the real one, and another order would have others.", "Spin–orbit coupling is added to the collinear state by second variation. In r²SCAN the spin moments within atomic spheres are V ±2.27 μB. This calculation leaves out the U, so its moments and gap differ from the ground state's. Without spin–orbit coupling, and on a rough k-mesh, the gap is about 2.6 eV.", "With so heavy an element, second variation can be a third off a self-consistent result.", "The anisotropy is for 0 K, and includes the dipolar energy. We haven't tested the orbital moments against measurements.", "The remaining notes are on the crystal's structure and ground state.", "In our tests on five chlorides and bromides, the gap in r²SCAN with a U was up to 1.5 eV too narrow. We have tested no fluoride, whose gap may be several eV too narrow.", "r²SCAN+U can choose the wrong magnetic order, or give one to a crystal that really has none."], "caution": "Some of these results are doubtful; see the notes after them.", "values": {"anisotropy_constant_MJ_per_m3": 0.0057, "anisotropy_energy_meV_per_magnetic_atom": 0.0047, "easy_axis": "[1 0.10 0.93]", "hard_axis": "[−0.02 1 0.81]", "direction_is_clear_of_the_known_error": false, "orbital_moments_μB": {"spins along [1 0.10 0.93]": {"V": -0.033}, "spins along [0.07 −0.75 1]": {"V": -0.033}}}, "structure": {"cell": {"a": 9.853, "b": 5.761, "c": 5.687, "beta": 125.25}, "sites": [["Hf", "2a", 0, 0, 0], ["V", "2d", 0, 0.5, 0.5], ["F", "4i", 0.2454, 0, 0.1891], ["F", "8j", 0.0281, 0.2454, 0.2737]], "relaxed_in": "r²SCAN+U (U = 1 eV on V)", "starting_structure": "a calculated one from the Alexandria database"}, "ground_state": {"method": "r²SCAN+U", "program": "dft", "energy_above_hull_meV_per_atom": 0, "magnetic_order": "antiferromagnetic"}, "notes_on_the_results": {"notes": ["In the calculated order, spins are opposed in all of the V–V pairs at 5.69 Å and in half at 5.71 Å. The real crystal's pattern can be another.", "The easiest direction comes out as [1 0.10 0.93]. Spins along [0.07 −0.75 1] cost 0.0047 meV per magnetic atom more, and along [−0.02 1 0.81], the hardest, 0.0169. The barrier between the first two is K = 0.0057 MJ/m³. K is less than semilocal functionals usually miss by in an insulator, so which direction is easier isn't settled. The order has less symmetry than the crystal, and this is for the domain whose spins are reversed by the shortest step along [1 −1 0] and kept by that along [110].", "In meV per magnetic atom, the energy along [0.07 −0.75 1] less that along [1 0.10 0.93] is made of +0.0046 from spin–orbit coupling in second variation and +0.0001 from the dipolar fields between the atoms (without a sample's shape). Half the change in each element's spin–orbit energy is Hf +0.0027, V +0.0018, F +0.0001. That splits what two elements cause together equally between them, and would add up to the first part if second order were exact.", "Orbital moments are means over a site's atoms, projected on orthogonalised (Löwdin) atomic orbitals, in second variation, and positive where parallel to the atom's spin.", "The dipolar part is summed over the spin density of the run without spin–orbit coupling. It leaves out each atom's field on itself, taking an atom to be all the points that lie nearest to it.", "In its projected form, r²SCAN sees the spin density only along the direction that is being tested, so a tilt of the spins away from that direction has no exchange field.", "The finest k-mesh has 256 points, with a smearing of 0.05 eV. The directions are compared by their free energies at that smearing. The PAW data and the cutoff, of 627 eV, are the defaults of the DFT code."]}, "run_times": {"this_property": ["r²SCAN single point (16 atoms, 32 k-points, spin-polarised): 15 s on 4 vCPUs (Intel Xeon).", "NumPy and SciPy, dipolar sum over the spin density: 9 s on 4 vCPUs (Intel Xeon).", "r²SCAN single point with force-theorem magnetic anisotropy, continued from the converged state, 2 runs (16 atoms, 32 k-points, spin-polarised): 64 s and 4.1 min (256-point k-mesh for the non-self-consistent bands) on 4 vCPUs (Intel Xeon).", "Together these used 22 vCPU-minutes."]}}